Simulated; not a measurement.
{"formula": "Nb3MnGa2C2", "space_group": "P3m1", "property": "orbital make-up of the electronic states", "method": {"name": "r²SCAN, with Löwdin's projections of the states", "program": "our DFT code", "known_error": "In our tests on 61 crystals, our DFT code and VASP agreed within 0.05 eV on a centre and 1 point on a share nine times in ten, but another choice of orbitals often changes a share by 10 to 60% of itself, and typically moves a centre by 0.1 eV, or by 0.3 for an early metal's d and 0.7 for a metal's p."}, "notes": ["Our DFT code projects the states on free atoms' orbitals, made orthogonal by Löwdin's method, and our own script averages over energy, so counts and shares are approximate.", "A shell's centre is the mean energy of the middle 80% of its filled states, over all its element's atoms, and its marks are the means around their 10% and 90% points. Its count includes its share of the bonds, so a formally empty shell has one too.", "Energies are from the Fermi level, and states are counted down to −12 eV, or −17 for Nb 4d, Ga 4s, Ga 4p and C 2p. A shell may have gaps between its marks, so its centre is a mean and needn't be a level. Weight in a distant band can pull a mark far out, and the centre too.", "Densities of states are of both spins, and are converged to about 5%, except beside narrow peaks and in dips. Those at the Fermi level are averaged over about 0.1 eV, so beside a steep edge they take in its tail.", "The rest of the states lies in shells that aren't named, such as most elements' outer s, or in no orbital, as between the atoms. Most metals' empty p shells aren't projected on, so their neighbours' counts and shares take in part of that weight.", "The remaining notes are on the crystal's structure and ground state.", "r²SCAN can give a metal moments that are too large, or that the real one lacks, and can choose the wrong order."], "caution": "The crystal's structure or ground state is in some doubt; see the notes after the results.", "structure": {"cell": {"a": 3.113, "c": 13.231}, "sites": [["Nb", "1a", 0, 0, 0], ["Nb", "1a", 0, 0, 0.3306], ["Nb", "1b", "1/3", "2/3", 0.5173], ["Mn", "1b", "1/3", "2/3", 0.8308], ["Ga", "1a", 0, 0, 0.6809], ["Ga", "1b", "1/3", "2/3", 0.1657], ["C", "1c", "2/3", "1/3", 0.4239], ["C", "1c", "2/3", "1/3", 0.9098]], "relaxed_in": "r²SCAN", "starting_structure": "a calculated one from the Open Quantum Materials Database"}, "values": {"filled_shells": {"Nb 4d": {"electrons_per_atom": 4.1, "centre_eV": -3.34, "lower_mark_eV": null, "upper_mark_eV": -0.8}, "Mn 3d": {"electrons_per_atom": 5.6, "centre_eV": -3.14, "lower_mark_eV": -5.4, "upper_mark_eV": -1.1}, "Ga 4s": {"electrons_per_atom": 1.2, "centre_eV": -6.56, "lower_mark_eV": -9.0, "upper_mark_eV": -3.4}, "Ga 4p": {"electrons_per_atom": 2.2, "centre_eV": -3.17, "lower_mark_eV": -7.5, "upper_mark_eV": -1.3}, "C 2p": {"electrons_per_atom": 3.2, "centre_eV": -4.79, "lower_mark_eV": -6.2, "upper_mark_eV": -2.8}}, "states_at_the_fermi_level_per_eV_per_atom": 0.36, "mean_states_per_eV_per_atom_in_ranges_from_the_fermi_level": {"−1.5 to 0 eV": 0.39, "−0.3 to 0 eV": 0.27, "0 to 0.3 eV": 0.42, "0 to 1.5 eV": 0.55}, "shares_at_the_fermi_level_percent": {"Nb 4d": 64, "Mn 3d": 20, "Ga 4p": 9, "C 2p": 4, "the rest": 3}, "states_at_the_fermi_level_per_eV_per_atom_of_its_element": {"Nb 4d": 0.61, "Mn 3d": 0.57, "Ga 4s": 0.007, "Ga 4p": 0.13, "C 2p": 0.06}}, "ground_state": {"method": "r²SCAN", "program": "our DFT code", "energy_above_hull_meV_per_atom": 72, "magnetic_order": "ferromagnetic", "kind_of_order_is_decided_in_this_method": false}, "notes_on_the_results": {"notes": ["Part of Nb 4d lies far down, among the s bands, which pull its lower mark down to −8.0 eV, so that isn't given as a value.", "Within 1.5 eV of the Fermi level the density of states, per eV and atom and averaged over about 0.1 eV, is highest (0.75) at +0.95 eV. Within 1.5 eV of the Fermi level it is lowest (0.22) at −0.30 eV.", "The remaining notes are on the crystal's structure and ground state.", "The magnetic order is undecided, since the lowest states are too close to rank with confidence."]}, "run_times": {"this_property": ["Our DFT code, r²SCAN single point with density of states (8 atoms, 507 k-points, 2,880-point k-mesh for the density of states, spin-polarised): 45 s on 16 vCPUs (AMD EPYC)."]}}